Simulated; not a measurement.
{"capacitor": "A film of polar (Pca2₁) Hf₀.₅Zr₀.₅O₂ (001), 8 cation planes thick, at the polar bulk's lattice, between Mo(110) electrodes, with La in place of all the outermost cations and 1/2 O removed for each outermost cation at the top face", "model": "It's a periodic stack at 0 K, which starts as one domain with abrupt, coherent interfaces, though the search may move their outermost anions. One slab of the electrode joins the film's top to the next image's bottom, which shorts the capacitor. The cell's area is 79.2 Å², each plane has 6 of the film's cations, and the electrodes are strained onto it. The alloy is one ordered arrangement, with the same composition in every layer, so its gap can differ from a random alloy's. Unless a change is named, the film starts stoichiometric, with each face ending in half of a plane of O, one for each outermost cation. Polarisation is counted from the cubic fluorite's, with every O kept between its two planes of cations.", "method": "Plane-wave PAW DFT in VASP 6.6.1 at 520 eV, with 2 irreducible k-points, Gaussian smearing of 0.15 eV and no spin. For each face the learned potential PET-MAD proposed structures, from a basin-hopping search of the registry and the outermost atoms' places, at one orientation of the electrode. Where it found several low ones, they were ranked by three DFT steps each, in a film of 6 cation planes whose middle was held as in the bulk. The whole stack's atoms and its third cell vector were then relaxed in r²SCAN+rVV10, with PET-MAD proposing the steps. Every other method is a single point on that structure. A barrier is the distance from the Fermi level to the film's band edge, extrapolated to its outermost cations along the straight line of the electrostatic potential at its middle's atoms, whose slope is the field. In a polar (001) fluorite that line is fitted with a tail from each face, which falls to 31% a plane, so its field is the one that the middle would have without the faces' distortions. r²SCAN+rVV10's edges are those of a crystal that repeats the film's middle, on a Γ-centred mesh and without spin–orbit coupling. Each other method's edges are those, moved by its difference from r²SCAN+rVV10 in the bulk. r²SCAN+rVV10, PBEsol, LDA and RPBE, whose gaps are too small, are each self-consistent in the whole stack. The values with HSE06's edges keep r²SCAN+rVV10's potential and Fermi level in the stack. The polarisation is the Berry phase of the crystal that repeats the middle, and the displacement field adds the electrons' response to the film's field, by PBEsol's optical permittivity. A layer's offset is null where it lacks a fifth or more of the bulk's anions. A contact is a pair within 1.2 times the sum of its covalent radii, and isn't a bond where anions lie between two metals.", "known_errors": "These ideal interfaces miss our marks against measured ones, which are rough, oxidised and full of defects. Our 52 barriers with HSE06's edges are a mean of 0.6 eV (28%) off, counting three that we couldn't calculate as wholly wrong, and their changes between electrodes 0.47 eV (94%), with 71% of signs right. In GaN the Fermi level always came out too near the valence band, by up to 1.2 eV. In our own tests, HSE06 in the whole stack differed from its edges alone by a mean of 0.15 eV, and by up to 0.7 (25%). An electrode twice as thick moved two stacks' barriers by up to 0.07 eV (3%), and Quantum ESPRESSO matched VASP's PBEsol barriers to a mean of 0.01 eV (under 1%). The barriers' changes on switching also miss our mark. Eight are a mean of 0.7 eV (130%) from measured ones, which is worse than guessing no change. SrRuO₃'s screening length on BaTiO₃ is 2.1 and 3.4 times two measured ones. An electrode twice as thick moved two stacks' changes by 0.05 eV (14 and 10%). The four built-in voltages that we checked against measurements were a mean of 1.3 V (about 190%) off, and two had the wrong sign. These energies have no measured values to be checked against. Faces of nearly the same energy can have very different barriers, and the search can miss a lower one. Between HfO₂, Hf₀.₅Zr₀.₅O₂ and ZrO₂ on one electrode, beyond the usual shift between those films, 30% of the barriers differed by over 0.25 eV (14% of their mean), and the worst by 2.5 eV, which can reverse the change on switching. So such a difference may come from the face that was found, and not from the film or electrode.", "numerical_checks": {"polarised_upwards": "The relaxation took 6 DFT points, and left a largest force of 0.018 eV/Å. With the faces' tails fitted, r²SCAN+rVV10's voltage across the film, as the top's barrier less the bottom's, is -0.06 V, where a plain line gives -0.09. A single point with spin ended with no moment over 0.05 µB. A finer k-mesh moves PBEsol's barriers by up to 0.021 eV (0.5% of its gap), and the voltage across the film from -0.022 to -0.032 V (by 48%).", "polarised_downwards": "The relaxation took 22 DFT points, and left a largest force of 0.027 eV/Å. With the faces' tails fitted, r²SCAN+rVV10's voltage across the film, as the top's barrier less the bottom's, is 0.80 V, where a plain line gives 0.80. A single point with spin ended with no moment over 0.05 µB. A finer k-mesh moves PBEsol's barriers by up to 0.017 eV (0.4% of its gap), and the voltage across the film from 0.782 to 0.765 V (by 2%)."}, "the_film's_bulk": {"lattice": "stress-free", "atoms_in_its_cell": 12, "that_cell's_r²SCAN+rVV10_edges_A": [5.245, 5.035, 5.057], "angles_deg": [90.0, 90.0, 90.0], "gaps_eV": {"r²SCAN+rVV10": 4.59, "PBEsol": 4.03, "LDA": 3.97, "RPBE": 4.14, "TASK": 5.33, "HSE06": 5.75}, "the_polar_phase's_r²SCAN+rVV10_polarisation_across_the_film_uC_per_cm2": 54.7, "its_PBEsol_optical_permittivity": 5.22}, "the_electrodes": {"crystal": "bcc Mo", "face": "Mo(110)", "r²SCAN+rVV10_bulk_a_b_c_A": [3.14, 3.14, 3.14], "principal_strains_to_fit_the_film_percent": [2.6, 0.7], "atomic_planes": 5, "atoms_in_its_first_plane": {"Mo": 11}}, "on_switching": {"about": "Each polarity has its own lowest interfaces, so these include any change in their bonding or registry, which a real electrode may not follow. The effective screening length is ε₀ times the barrier's change over the displacement field's, and is negative where that bonding outweighs the imperfect screening.", "the_bottom_electrode": {"electron_barrier_with_the_polarisation_pointing_away_less_towards_it_eV": {"r²SCAN+rVV10": 0.08, "PBEsol": 0.09, "LDA": 0.1, "RPBE": 0.09, "the_methods_agree_in_sign": "yes", "PBEsol_on_a_finer_k-mesh": 0.1}, "r²SCAN+rVV10_effective_screening_length_A": 0.007}, "the_top_electrode": {"electron_barrier_with_the_polarisation_pointing_away_less_towards_it_eV": {"r²SCAN+rVV10": 0.78, "PBEsol": 0.71, "LDA": 0.71, "RPBE": 0.72, "the_methods_agree_in_sign": "yes", "PBEsol_on_a_finer_k-mesh": 0.7}, "r²SCAN+rVV10_effective_screening_length_A": 0.07}, "built-in_voltage_as_the_top's_electron_barrier_less_the_bottom's_interpolated_to_no_displacement_field_V": {"r²SCAN+rVV10": 0.4, "PBEsol": 0.41, "LDA": 0.39, "RPBE": 0.4, "the_methods_agree_in_sign": "yes"}, "mean_of_the_two_electron_barriers_upwards_less_downwards_eV": {"r²SCAN+rVV10": -0.35, "PBEsol": -0.31, "LDA": -0.31, "RPBE": -0.32, "the_methods_agree_in_sign": "yes"}, "energy_polarised_upwards_less_downwards_J_per_m2": {"r²SCAN+rVV10": -0.45, "PBEsol": -0.44, "LDA": -0.5, "RPBE": -0.3, "the_methods_agree_in_sign": "yes", "PBEsol_on_a_finer_k-mesh": -0.44}, "r²SCAN+rVV10_voltage_on_the_top_electrode_that_would_make_both_equally_stable_to_first_order_V": 0.45}, "what_the_change_does": {"about": "These are against the same capacitor with no change. The changed face was searched afresh, so they include any change in its reconstruction or registry, which can outweigh a small change's own effect.", "without_the_change": "It stays polar, with 98% of the bulk's polarisation across its middle.", "polarised_upwards": {"outcome": "It stays polar, with 97% of the bulk's polarisation across its middle.", "shift_of_the_top's_electron_barrier_eV": {"r²SCAN+rVV10": -0.01, "PBEsol": 0.04, "LDA": 0.02, "RPBE": 0.03, "the_methods_agree_in_sign": "too close to tell"}}, "polarised_downwards": {"outcome": "It stays polar, with 88% of the bulk's polarisation across its middle.", "shift_of_the_top's_electron_barrier_eV": {"the_methods_agree_in_sign": "yes"}}}, "polarised_upwards": {"outcome": "It stays polar, with 97% of the bulk's polarisation across its middle.", "between_the_outermost_cation_planes_A": 17.79, "barriers_at_the_bottom_and_top_eV": {"HSE06's edges on r²SCAN+rVV10's line-up": {"for_electrons": [1.97, 1.91], "for_holes": [3.78, 3.84]}, "r²SCAN+rVV10": {"for_electrons": [1.55, 1.49], "for_holes": [3.04, 3.1]}, "PBEsol": {"for_electrons": [1.32, 1.3], "for_holes": [2.7, 2.72]}, "LDA": {"for_electrons": [1.27, 1.23], "for_holes": [2.7, 2.74]}, "RPBE": {"for_electrons": [1.38, 1.35], "for_holes": [2.76, 2.78]}, "PBEsol_on_a_finer_k-mesh": {"for_electrons": [1.34, 1.31], "for_holes": [2.68, 2.71]}}, "upward_field_in_the_film_MV_per_cm": {"r²SCAN+rVV10": -0.3, "PBEsol": -0.1, "LDA": -0.2, "RPBE": -0.1}, "r²SCAN+rVV10_in_the_middle": {"upward_polarisation_of_its_structure_at_no_field_uC_per_cm2": 52.9, "upward_displacement_field_uC_per_cm2": 52.7, "strain_across_the_film_percent": 0.1}, "r²SCAN+rVV10_cation_planes_from_the_bottom": {"height_A": [0.0, 2.5, 5.04, 7.57, 10.1, 12.64, 15.2, 17.79], "cations'_offset_above_their_layer's_anions_A": [null, 0.26, 0.28, 0.28, 0.28, 0.27, 0.26, null], "that_offset_in_the_bulk_A": [0.29, 0.29, 0.29, 0.29, 0.29, 0.29, 0.29, 0.29], "states_at_the_Fermi_level_per_eV_and_cation": [0.094, 0.0058, 0.00031, 2.8e-05, 4.5e-05, 0.00059, 0.0094, 0.15], "nearest_phase_of_each_pair_of_neighbouring_layers": ["polar upwards", "polar upwards", "polar upwards", "polar upwards", "polar upwards", "polar upwards", "polar upwards, but distorted"], "cations'_mean_Bader_charge_e": [2.44, 2.67, 2.67, 2.67, 2.67, 2.67, 2.65, 1.85]}, "r²SCAN+rVV10_interfaces": {"bottom": {"outermost_cations_to_the_electrode's_first_plane_A": 2.78, "that_plane's_buckling_A": 0.29, "outermost_non-metals'_heights_beyond_those_cations_A": {"O": [1.14, 1.18, 1.2, 1.34, 1.35, 1.47]}, "contacts_from_the_film_to_the_electrode": [{"pair": "O–Mo", "per_nm2": 18.9, "shortest_and_mean_A": [2.07, 2.19]}, {"pair": "Hf–Mo", "per_nm2": 12.6, "shortest_and_mean_A": [2.94, 3.41]}, {"pair": "Zr–Mo", "per_nm2": 13.9, "shortest_and_mean_A": [2.95, 3.4]}], "Bader_charge_of_the_electrode's_nearer_half_e_per_nm2": 3.1, "outermost_non-metals'_mean_Bader_charges_e": {"O": -1.25}, "search": "PET-MAD relaxed 192 structures, and DFT tried 4. In J/m² over the chosen one they had 0.00, 0.04, 0.14, 0.15 in r²SCAN+rVV10, roughly, and 0.00, 0.05, 0.10, 0.11 on PET-MAD."}, "top": {"outermost_cations_to_the_electrode's_first_plane_A": 2.88, "that_plane's_buckling_A": 0.31, "outermost_non-metals'_heights_beyond_those_cations_A": {"O": [0.65, 0.99, 1.3]}, "contacts_from_the_film_to_the_electrode": [{"pair": "O–Mo", "per_nm2": 7.6, "shortest_and_mean_A": [2.08, 2.24]}, {"pair": "La–Mo", "per_nm2": 34.1, "shortest_and_mean_A": [3.04, 3.62]}], "the_film_is_reconstructed_here": "Its atoms under the outermost cations lie up to 0.6 Å from the bulk's sites.", "Bader_charge_of_the_electrode's_nearer_half_e_per_nm2": -1.02, "outermost_non-metals'_mean_Bader_charges_e": {"O": -1.29}, "search": "PET-MAD relaxed 192 structures, and DFT tried 4. In J/m² over the chosen one they had 0.00, 0.00, 0.01, 0.00 in r²SCAN+rVV10, roughly, and -0.01, 0.00, 0.00, 0.03 on PET-MAD."}}, "r²SCAN+rVV10_structure": {"formula": "O93Hf21Zr21La6Mo55", "cell_A": [[5.245, 0.0, 0.0], [0.005, 15.105, 0.0], [0.175, 1.595, 32.123]], "only_these_atoms_are_printed": "those from 0.7 Å inside the outermost cations' planes to 3.7 Å outside", "atoms_x_y_z_A": "Mo 3.41 13.15 -2.93; Mo 0.68 14.68 -2.92; Mo 2.11 6.35 -2.89; Mo 4.92 5.03 -2.84; Mo 3.89 10.61 -2.84; Mo 2.43 3.53 -2.74; Mo 1.54 9.32 -2.73; Mo 0.97 11.87 -2.72; Mo 3.01 0.80 -2.68; Mo 4.36 7.67 -2.68; Mo 5.20 2.11 -2.65; O 1.34 4.99 -1.47; O 3.40 9.18 -1.35; O 4.14 3.72 -1.34; O 0.71 13.46 -1.20; O 3.31 14.31 -1.18; O 0.65 8.33 -1.14; Hf 5.06 14.98 -0.04; Zr 2.45 7.65 -0.03; Zr 2.43 12.70 -0.03; Hf 5.08 10.00 -0.02; Zr 2.59 2.53 0.02; Hf 5.13 5.00 0.10; O 0.81 1.58 0.63; O 3.42 5.98 0.69; O 3.41 11.03 0.70; La 2.44 10.03 17.74; La 5.09 7.63 17.79; La 2.36 0.04 17.80; La 5.00 2.40 17.81; La 2.41 5.28 17.81; La 5.04 12.43 17.82; O 2.30 7.69 18.45; O 0.18 10.05 18.79; O 0.17 14.97 19.10; Mo 2.30 7.86 20.52; Mo 1.25 13.53 20.58; Mo 1.52 10.85 20.61; Mo 3.76 14.82 20.64; Mo 4.54 9.32 20.65; Mo 3.11 2.51 20.68; Mo 0.85 1.19 20.69; Mo 0.31 3.90 20.71; Mo 5.12 6.55 20.77; Mo 3.87 12.14 20.77; Mo 2.76 5.17 20.83"}}, "polarised_downwards": {"outcome": "It stays polar, with 88% of the bulk's polarisation across its middle.", "between_the_outermost_cation_planes_A": 17.89, "barriers_at_the_bottom_and_top_eV": {"HSE06's edges on r²SCAN+rVV10's line-up": {"for_electrons": [1.89, 2.69], "for_holes": [3.87, 3.07]}, "r²SCAN+rVV10": {"for_electrons": [1.47, 2.27], "for_holes": [3.14, 2.34]}, "PBEsol": {"for_electrons": [1.23, 2.01], "for_holes": [2.81, 2.03]}, "LDA": {"for_electrons": [1.17, 1.93], "for_holes": [2.81, 2.05]}, "RPBE": {"for_electrons": [1.29, 2.07], "for_holes": [2.86, 2.08]}, "PBEsol_on_a_finer_k-mesh": {"for_electrons": [1.24, 2.01], "for_holes": [2.79, 2.03]}}, "upward_field_in_the_film_MV_per_cm": {"r²SCAN+rVV10": 4.5, "PBEsol": 4.4, "LDA": 4.3, "RPBE": 4.4}, "r²SCAN+rVV10_in_the_middle": {"upward_polarisation_of_its_structure_at_no_field_uC_per_cm2": -48.1, "upward_displacement_field_uC_per_cm2": -46.1, "strain_across_the_film_percent": 0.2}, "r²SCAN+rVV10_cation_planes_from_the_bottom": {"height_A": [0.0, 2.48, 5.0, 7.53, 10.07, 12.6, 15.12, 17.89], "cations'_offset_above_their_layer's_anions_A": [null, -0.26, -0.27, -0.26, -0.26, -0.26, -0.37, null], "that_offset_in_the_bulk_A": [-0.29, -0.29, -0.29, -0.29, -0.29, -0.29, -0.29, -0.29], "states_at_the_Fermi_level_per_eV_and_cation": [0.16, 0.0072, 0.00058, 4.4e-05, 2.1e-05, 0.0002, 0.0025, 0.075], "nearest_phase_of_each_pair_of_neighbouring_layers": ["polar downwards", "polar downwards", "polar downwards", "polar downwards", "polar downwards", "polar downwards", "polar downwards, but distorted"], "cations'_mean_Bader_charge_e": [2.27, 2.66, 2.67, 2.67, 2.67, 2.67, 2.65, 1.98]}, "r²SCAN+rVV10_interfaces": {"bottom": {"outermost_cations_to_the_electrode's_first_plane_A": 2.57, "that_plane's_buckling_A": 0.4, "outermost_non-metals'_heights_beyond_those_cations_A": {"O": [0.27, 0.28, 0.5, 0.86, 0.88, 1.25]}, "contacts_from_the_film_to_the_electrode": [{"pair": "O–Mo", "per_nm2": 12.6, "shortest_and_mean_A": [2.09, 2.18]}, {"pair": "Zr–Mo", "per_nm2": 13.9, "shortest_and_mean_A": [2.79, 3.17]}, {"pair": "Hf–Mo", "per_nm2": 13.9, "shortest_and_mean_A": [2.81, 3.27]}], "the_film_is_reconstructed_here": "Its atoms under the outermost cations lie up to 0.9 Å from the bulk's sites.", "Bader_charge_of_the_electrode's_nearer_half_e_per_nm2": 0.63, "outermost_non-metals'_mean_Bader_charges_e": {"O": -1.26}, "search": "PET-MAD relaxed 192 structures, and DFT tried 4. In J/m² over the chosen one they had 0.17, 0.00, 0.04, 0.03 in r²SCAN+rVV10, roughly, and -0.03, 0.00, 0.01, 0.01 on PET-MAD."}, "top": {"outermost_cations_to_the_electrode's_first_plane_A": 3.17, "that_plane's_buckling_A": 0.43, "outermost_non-metals'_heights_beyond_those_cations_A": {"O": [1.81, 1.84, 1.88]}, "contacts_from_the_film_to_the_electrode": [{"pair": "O–Mo", "per_nm2": 12.6, "shortest_and_mean_A": [2.05, 2.14]}, {"pair": "La–Mo", "per_nm2": 30.3, "shortest_and_mean_A": [3.17, 3.79]}], "the_film_is_reconstructed_here": "Its atoms under the outermost cations lie up to 1.9 Å from the bulk's sites.", "Bader_charge_of_the_electrode's_nearer_half_e_per_nm2": 1.58, "outermost_non-metals'_mean_Bader_charges_e": {"O": -1.2}, "search": "PET-MAD relaxed 192 structures, and DFT tried 4. In J/m² over the chosen one they had 0.00, 0.01, 0.02, 0.16 in r²SCAN+rVV10, roughly, and 0.00, 0.00, 0.06, 0.20 on PET-MAD."}}, "r²SCAN+rVV10_structure": {"formula": "O93La6Hf21Zr21Mo55", "cell_A": [[5.245, 0.0, 0.0], [0.005, 15.105, 0.0], [0.547, -1.811, 32.314]], "only_these_atoms_are_printed": "those from 0.7 Å inside the outermost cations' planes to 3.7 Å outside", "atoms_x_y_z_A": "Mo 5.12 2.10 -2.74; Mo 2.68 0.63 -2.70; Mo 0.83 11.65 -2.61; Mo 1.17 8.88 -2.61; Mo 3.86 7.48 -2.58; Mo 3.73 10.24 -2.58; Mo 2.13 3.36 -2.58; Mo 1.49 6.15 -2.58; Mo 4.48 4.85 -2.50; Mo 3.08 12.87 -2.40; Mo 0.40 14.49 -2.34; O 4.19 0.90 -1.25; O 3.53 3.57 -0.88; O 3.76 8.81 -0.86; O 1.11 8.94 -0.50; O 3.18 13.16 -0.28; O 0.61 14.30 -0.27; Zr 2.45 5.19 -0.11; Zr 2.45 10.32 -0.10; Hf 5.15 7.45 -0.08; Hf 5.09 12.47 -0.01; Zr 2.53 15.04 0.07; Hf 5.05 2.58 0.22; O 4.80 7.92 17.23; La 2.66 2.56 17.78; La 0.10 0.12 17.85; La 2.69 12.54 17.86; La 2.60 7.28 17.86; La 0.08 10.04 17.88; La 5.15 5.20 18.09; O 2.31 4.69 18.71; O 1.12 1.68 19.70; O 1.80 11.14 19.73; O 1.48 13.97 19.77; Mo 2.35 4.57 20.76; Mo 0.67 12.51 20.99; Mo 5.14 2.91 20.99; Mo 0.34 0.19 21.05; Mo 3.18 14.10 21.06; Mo 3.58 11.24 21.06; Mo 2.81 1.74 21.06; Mo 1.20 9.77 21.15; Mo 4.13 8.47 21.16; Mo 1.75 7.12 21.19; Mo 4.65 5.71 21.19"}}, "run_times": ["r²SCAN+rVV10 relaxation of the film's bulk crystal in VASP (12 atoms): 974 s on 32 vCPUs (AMD EPYC).", "r²SCAN+rVV10, PBEsol, LDA, RPBE, TASK band edges of the film's bulk crystal in VASP (12 atoms): 110 s on 32 vCPUs (AMD EPYC).", "HSE06 band edges of the film's bulk crystal in VASP (12 atoms): 2,856 s on 32 vCPUs (AMD EPYC).", "r²SCAN+rVV10 Berry phases and PBEsol optical permittivity of the film's bulk crystal in VASP (12 atoms): 1,084 s on 32 vCPUs (AMD EPYC).", "r²SCAN+rVV10 relaxation of an electrode's bulk crystal in VASP (2 atoms): 164 s on 16 vCPUs (AMD EPYC).", "search for an interface's structure with the learned potential PET-MAD, 4 runs (124 to 127 atoms): 865 to 1,125 s each on 32 vCPUs (AMD EPYC).", "first relaxation of a capacitor with the learned potential PET-MAD, 18 runs (160 to 199 atoms): 14 to 74 s each on 8 vCPUs (AMD EPYC, Intel Xeon).", "r²SCAN+rVV10 relaxation of a capacitor in VASP, with steps from PET-MAD, 20 runs (160 to 199 atoms): 1,487 to 8,376 s each on 32 vCPUs (AMD EPYC, Intel Xeon).", "r²SCAN+rVV10 single point of a capacitor in VASP, with Bader charges by critic2, 3 runs (196 to 199 atoms): 1,660 to 2,759 s each on 32 vCPUs (AMD EPYC, Intel Xeon).", "PBEsol, LDA, RPBE single points of a capacitor in VASP, 3 runs (196 to 199 atoms): 1,765 to 2,089 s each on 32 vCPUs (AMD EPYC).", "PBEsol single point of a capacitor in VASP, 3 runs (196 to 199 atoms): 1,332 to 1,560 s each on 32 vCPUs (AMD EPYC).", "r²SCAN+rVV10 single point of a capacitor with spin in VASP, 3 runs (196 to 199 atoms): 3,886 to 4,756 s each on 32 vCPUs (AMD EPYC).", "single points of a capacitor in VASP, with no result, 2 runs: 2,331 to 2,570 s each on 32 vCPUs (AMD EPYC, Intel Xeon).", "r²SCAN+rVV10 band edges and Berry phase of a crystal that repeats the film's middle in VASP, 3 runs (12 atoms): 83 to 113 s each on 32 vCPUs (AMD EPYC, Intel Xeon).", "TASK single point of a capacitor in VASP (199 atoms): 3,344 s on 32 vCPUs (AMD EPYC)."]}